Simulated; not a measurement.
{"formula": "MgPd4Zn2Ga", "space_group": "P4/mmm", "property": "relaxed structure and formation energy", "method": {"name": "r²SCAN", "program": "dft", "known_error": "On alloys and other crystals with few anions or none in our tests, it missed measured formation enthalpies by 0.05 eV per atom and volumes by 1.5% on average. Its competing phases and elements may have used any of our builds. Put on one zero, their energies agreed within 0.13 meV per atom in nine of ten, but about one magnetic run in fifty ended in another state."}, "notes": ["The hull is built from a list of measured and predicted phases of these elements, in the same method. Most of those were relaxed by a learned potential and then loosely by DFT, which in a few left the potential's cell as it was.", "In our tests the cohesive energies of 22 transition metals missed by 0.4 eV per atom on average, and a compound carries its elements' errors in proportion.", "The states at the Fermi level are averaged over about 0.1 eV.", "A label such as Zn1 counts that element's sites, in the structure's order.", "Our list of phases has no other structure of this formula, so none was compared."], "values": {"formation_energy_eV_per_atom": -0.643, "energy_above_hull_meV_per_atom": 10, "cohesive_energy_eV_per_atom": 3.63, "band_gap_eV": 0.0, "states_at_fermi_level_per_eV_per_atom": 0.28, "unenhanced_sommerfeld_coefficient_mJ_per_K2_per_mol_of_atoms": 0.66, "density_g_per_cm3": 9.35, "volume_Å3_per_atom": 14.44, "magnetic_order": "none", "dimensions_of_bonding": 3, "is_polar": false, "nearest_neighbours_Å": {"Pd–Ga": 2.63, "Pd–Zn": 2.63, "Mg–Pd": 2.72}, "neighbours": {"Mg": "8 Pd at 2.72 Å and 4 Zn at 2.90 Å [cuboctahedron]", "Pd": "4 Zn (2 at 2.63 and 2 at 2.72 Å), 2 Ga at 2.63 Å, 2 Mg at 2.72 Å and 4 Pd at 2.90 Å", "Zn1": "8 Pd at 2.63 Å and 4 Ga at 2.90 Å [cuboctahedron]", "Zn2": "8 Pd at 2.72 Å and 4 Mg at 2.90 Å [cuboctahedron]", "Ga": "8 Pd at 2.63 Å and 4 Zn at 2.90 Å [cuboctahedron]"}, "lowest_mixture_of_other_formulas": [{"formula": "PdZn", "space_group": "P4/mmm", "share_of_atoms": 0.5, "formation_energy_eV_per_atom": -0.596, "structure_is_from": "the Materials Project"}, {"formula": "MgPd2Ga", "space_group": "Fm-3m", "share_of_atoms": 0.5, "formation_energy_eV_per_atom": -0.71, "structure_is_from": "the Materials Project"}], "energy_above_that_mixture_meV_per_atom": 10}, "structure": {"cell": {"a": 4.105, "c": 6.857}, "sites": [["Mg", "1a", 0, 0, 0], ["Pd", "4i", 0, 0.5, 0.2602], ["Zn", "1b", 0, 0, 0.5], ["Zn", "1c", 0.5, 0.5, 0], ["Ga", "1d", 0.5, 0.5, 0.5]], "relaxed_in": "r²SCAN", "before_relaxation": {"source": "a calculated one from the Open Quantum Materials Database", "space_group": "P4/mmm", "cell": {"a": 4.382, "c": 6.223}, "sites": [["Mg", "1a", 0, 0, 0], ["Pd", "4i", 0, 0.5, 0.2578], ["Zn", "1b", 0, 0, 0.5], ["Zn", "1c", 0.5, 0.5, 0], ["Ga", "1d", 0.5, 0.5, 0.5]]}}, "notes_on_the_results": {"notes": ["DFT reaches this structure both by itself and after a learned potential has taken the relaxation's first steps. No distortion of lower symmetry was looked for, except any that an order of spins or orbitals brings, so the crystal may be unstable against one.", "The formation energy is relative to hcp Mg, fcc Pd (ferromagnetic in r²SCAN, unlike the real metal; the moments lower that metal by about 10 meV per Pd atom), hcp Zn and α-Ga.", "No lower state came from starting with parallel spins."]}, "run_times": {"relaxation_and_ground_state": ["The learned potential PET-MAD, first guess at the structure, which DFT may not use (8 atoms): 12 s on 4 vCPUs (AMD EPYC).", "r²SCAN single point, 6 runs (8 atoms): from 7 s (294 k-points, light settings) to 19 s (720 k-points) on 4 vCPUs (AMD EPYC), summing to 74 s.", "r²SCAN relaxation, 4 runs (8 atoms): from 10 s (108 k-points, 4 steps) to 27 s (360 k-points, 9 steps) on 4 vCPUs (AMD EPYC), summing to 80 s.", "r²SCAN single point with band energies (8 atoms, 384 k-points, bands at 175 k-points): 19 s on 4 vCPUs (AMD EPYC).", "Together these used 12 vCPU-minutes."]}}